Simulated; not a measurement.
{"formula": "Ag2PdO2", "space_group": "Immm", "property": "point defect", "of": {"defect": "O vacancy"}, "method": {"name": "r²SCAN supercell at one k-point, searched from several starting structures in PBEsol, corrected for its size, and set against HSE06's band edges", "program": "VASP 6.6.1, with our DFT code for the band edges and the permittivity, and pydefect 0.10.1 for the correction", "known_error": "Seven anion vacancies' levels were 0.6 eV from measured ones on average; formation energies were 0.5 eV off for Schottky and Frenkel pairs, nearly all in halides, and a like calculation of neutral oxygen vacancies was 0.8 eV off."}, "notes": ["Charges from +2 to −2 were calculated, in a supercell of 60 atoms whose images lie 9.6 Å apart. There, at one mean-value k-point, away from Γ, VASP relaxed ten defect structures with PBEsol, and then, with r²SCAN, the best at each charge that the defect held. A relaxation stops, often at its first step in the second functional, once it is predicted to gain under 4 meV more in the first or 8 meV in the second, and that gain is counted. One that runs out of steps may have up to 50 meV left. The size correction (after Kumagai and Oba) uses a static permittivity of 11 to 40 by axis.", "The remaining notes are on the crystal's structure and ground state.", "r²SCAN puts Cu's and Ag's filled d levels too high, so such a compound's gap is typically 0.8 to 1.5 eV too narrow, and can close."], "caution": "Some of these results are doubtful; see the notes after them.", "values": {"host_band_gap_eV": 1.12, "stable_charges": [0], "transition_levels": [], "formation_energy_with_fermi_level_at_valence_band_top_eV": {"0": 0.74, "-1": 1.94, "-2": 3.34}, "formation_energy_with_fermi_level_in_mid_gap_eV": 0.74, "growth_for_these_energies": {"chemical_potentials_from_elements_at_0_K_eV": {"O": -0.58}, "in_equilibrium_with": ["the phases into which the crystal would decompose, in its place", "elemental Ag", "solid AgPdO₂ from the Materials Project", "solid PdO from the Materials Project"]}}, "structure": {"cell": {"a": 3.01, "b": 4.554, "c": 9.938}, "sites": [["Ag", "4i", 0, 0, 0.3576], ["Pd", "2a", 0, 0, 0], ["O", "4j", 0.5, 0, 0.1392]], "relaxed_in": "r²SCAN", "starting_structure": "a measured one from the Crystallography Open Database"}, "ground_state": {"method": "r²SCAN", "program": "our DFT code", "energy_above_hull_meV_per_atom": 33, "magnetic_order": "none"}, "notes_on_the_results": {"notes": ["The perfect crystal gains by a distortion that a defect or a carrier set off in another calculation, so it is probably unstable at 0 K, and these numbers are for the undistorted form.", "Aligned by the mean electrostatic potential, HSE06's valence-band top lies 0.74 eV below r²SCAN's, and its conduction-band bottom 0.14 eV above r²SCAN's, whose gap is 0.24 eV with the supercell's settings. Unless it is said below, a deep level stays put while those edges move, so its depth changes by that edge's shift.", "The defect is neutral at every Fermi level, with no level in the gap. No negative state was found to be stable in the gap (though the crossing (0/−1) lies only 0.07 eV inside the conduction band).", "At a charge of 0, its 2 nearest Pd (at first 2.04 Å away) move about 0.05 Å inwards, and its 2 nearest Ag (at first 2.28 Å away) move about 0.35 Å inwards.", "By these energies the crystal can't form from O₂ at 1000 K and 1 bar (−1.10 eV for O), so, of the growths that its competing phases allow, the one that needs the least of that gas is taken, whether or not it is the best. These energies put the crystal 33 meV per atom above its competing phases of other formulas, so it is taken as level with them, which narrows the chemical potentials' range or fixes them."]}, "run_times": {"this_property": ["Our DFT code, r²SCAN single point, 2 runs (5 atoms): 4 s (135 k-points) and 8 s (512 k-points) on 4 vCPUs (AMD EPYC).", "Our DFT code, HSE06 single point with band energies (5 atoms, 243 k-points, bands at 6 k-points): 64 s on 16 vCPUs (Intel Xeon).", "Our DFT code, r²SCAN single point with band energies (5 atoms, 384 k-points, bands at 4 k-points): 7 s on 4 vCPUs (AMD EPYC).", "Our DFT code, r²SCAN DFPT Γ-point phonons, permittivity and Born charges with their ground state (5 atoms, 320 k-points, further k-points of its own for the field's response): 39 s on 16 vCPUs (AMD EPYC).", "Our DFT code, r²SCAN DFPT Γ-point phonons with their ground state (5 atoms, 1,296 k-points): 27 s on 16 vCPUs (AMD EPYC).", "pydefect, finite-size charge corrections, 10 runs: 2 to 3 s each on 4 vCPUs (AMD EPYC), summing to 29 s.", "Its runs, timed or not, include those on the perfect crystal, and any on an element, but not those behind its hull of competing phases."]}}